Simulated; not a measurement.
{"formula": "YSc5N6", "space_group": "C2/m", "property": "point defect", "of": {"defect": "interstitial H"}, "method": {"name": "r²SCAN supercell at one k-point, searched from several starting structures in PBEsol, corrected for its size, and set against HSE06's band edges", "program": "VASP 6.6.1, with our DFT code for the band edges and the permittivity, and pydefect 0.10.1 for the correction", "known_error": "Hydrogen's levels were 0.07 eV from measured ones on average in eight semiconductors; formation energies were 0.5 eV off for Schottky and Frenkel pairs, nearly all in halides, and a like calculation of neutral oxygen vacancies was 0.8 eV off."}, "notes": ["Charges from +1 to −1 were calculated, in a supercell of 72 atoms whose images lie 9.7 Å apart. There, at one mean-value k-point, away from Γ, VASP relaxed 13 defect structures with PBEsol, and then, with r²SCAN, the best at each charge that the defect held. A relaxation stops, often at its first step in the second functional, once it is predicted to gain under 4 meV more in the first or 8 meV in the second, and that gain is counted. One that runs out of steps may have up to 50 meV left. The size correction (after Kumagai and Oba) uses a static permittivity of 61 to 68 by axis.", "H₂ is taken as no richer than at 1000 K and 1 bar, and all else is at 0 K.", "Only its likeliest places were calculated, so a lower one may have been missed. Only the nearest neighbours are listed, so longer bonds may be left out."], "caution": "Some of these results are doubtful; see the notes after them.", "structure": {"cell": {"a": 5.6, "b": 9.701, "c": 5.595, "beta": 109.46}, "sites": [["Y", "2a", 0, 0, 0], ["Sc", "2d", 0, 0.5, 0.5], ["Sc", "4g", 0, 0.3337, 0], ["Sc", "4h", 0, 0.1689, 0.5], ["N", "4i", 0.2582, 0, 0.7446], ["N", "8j", 0.2434, 0.3284, 0.7453]], "relaxed_in": "r²SCAN", "starting_structure": "a calculated one from the Alexandria database"}, "values": {"host_band_gap_eV": 0.95, "stable_charges": [1, 0], "transition_levels": [{"charges": "+1/0", "above_valence_band_eV": 0.95, "below_conduction_band_eV": 0.0, "kind": "shallow donor"}], "formation_energy_with_fermi_level_at_valence_band_top_eV": {"+1": 0.46, "0": 1.41}, "formation_energy_with_fermi_level_in_mid_gap_eV": 0.94, "growth_for_these_energies": {"favours_the_defect": "most", "chemical_potentials_from_elements_at_0_K_eV": {"H": -0.71}, "in_equilibrium_with": ["H₂ gas at 1000 K and 1 bar"]}}, "ground_state": {"method": "r²SCAN", "program": "our DFT code", "energy_above_hull_meV_per_atom": 39, "magnetic_order": "none"}, "notes_on_the_results": {"notes": ["Aligned by the mean electrostatic potential, HSE06's valence-band top lies 0.40 eV below r²SCAN's, and its conduction-band bottom 0.18 eV above r²SCAN's, whose gap is 0.37 eV with the supercell's settings. Unless it is said below, a deep level stays put while those edges move, so its depth changes by that edge's shift.", "The level (+1/0) is shallow: no deeper state of its electron was found by a search that began in PBEsol, and a hydrogen-like model with a calculated band mass of 0.25 free-electron masses binds it by under 0.01 eV.", "At a charge of +1, it has 1 N at 1.02 Å.", "With the Fermi level at the valence-band top, the formation energy is 3.54 eV at a charge of −1. By these runs that charge is never stable, and in a larger cell the defect may not keep it.", "The remaining notes are on the crystal's structure and ground state.", "In r²SCAN, a gap as narrow as this crystal's is often half the real one, or less."]}, "run_times": {"this_property": ["Our DFT code, r²SCAN single point (12 atoms, 4×4×4 k-mesh): 7 s on 4 vCPUs (Intel Xeon 6975P-C).", "Our DFT code, HSE06 single point with band energies (12 atoms, 5×5×5 k-mesh, bands at 2 k-points): 1.9 min on 16 vCPUs (Intel Xeon).", "Our DFT code, r²SCAN single point with band energies (12 atoms, 135 k-points, bands at 4 k-points): 12 s on 4 vCPUs (Intel Xeon 6975P-C).", "Our DFT code, r²SCAN DFPT Γ-point phonons, permittivity and Born charges with their ground state (12 atoms, 180 k-points, 8×8×8 k-mesh for the density and further k-points of its own for the field's response): 1.9 min on 16 vCPUs (AMD EPYC).", "pydefect, finite-size charge corrections, 13 runs: 2 to 3 s each on 4 vCPUs (AMD EPYC), summing to 38 s.", "Its runs, timed or not, include those on the perfect crystal, and any on an element, but not those behind its hull of competing phases."]}}